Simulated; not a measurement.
{"formula": "Hf3NiIr2GaAl2", "space_group": "Amm2", "property": "plasma frequency and Fermi velocity", "method": {"name": "r²SCAN", "program": "The DFT code and BoltzTraP2 26.3.1", "known_error": "In our tests on 28 metals, its plasma frequencies missed the measured ones by 13% in the median and were mostly too high, most of all in the magnets Fe and FeSn, at 1.7 and 2.6 times the measured."}, "notes": ["BoltzTraP2 interpolated the bands from 1635 irreducible k-points. The sums over the Fermi surface are at 300 K, without spin–orbit coupling. The plasma frequency is Drude's, unscreened. All electrons are taken to have one mean free path λ, which isn't calculated. Correlations that make electrons heavier are left out."], "values": {"plasma_frequency_eV": 1.91, "rms_fermi_velocity_1e5_m_per_s": 3.0, "resistivity_times_mean_free_path_1e-16_ohm_m2": 46.8, "lowest_plasma_frequency_eV": 1.04, "highest_plasma_frequency_eV": 2.93, "resistivity_times_mean_free_path_along_best_axis_1e-16_ohm_m2": 23.4, "resistivity_times_mean_free_path_along_worst_axis_1e-16_ohm_m2": 113}, "structure": {"cell": {"a": 3.234, "b": 12.514, "c": 7.277}, "sites": [["Hf", "2a", 0, 0, 0], ["Hf", "4d", 0, 0.1952, 0.4051], ["Ni", "2a", 0, 0, 0.602], ["Ir", "4e", 0.5, 0.1689, 0.099], ["Ga", "2b", 0.5, 0, 0.3443], ["Al", "4e", 0.5, 0.1272, 0.7319]], "relaxed_in": "r²SCAN", "starting_structure": "a calculated one from the Open Quantum Materials Database"}, "ground_state": {"method": "r²SCAN", "program": "dft", "energy_above_hull_meV_per_atom": 10, "magnetic_order": "none"}, "notes_on_the_results": {"notes": ["The plasma frequency is 2.93 eV along a, 1.15 along b and 1.04 along c, with a root mean square of 1.91. On their own k-mesh, these sums have 0.25 states per eV and atom at the Fermi level.", "The resistivity times λ is 23.4 × 10⁻¹⁶ Ω m² along a, 79.9 along b and 113 along c, with a harmonic mean of 46.8."]}, "run_times": {"this_property": ["r²SCAN single point with band energies (9 atoms, 288 k-points, bands at 96 k-points): 30 s on 4 vCPUs (AMD EPYC).", "r²SCAN single point with band energies, 6 runs (9 atoms, 288 k-points): from 17 s (bands at 240 k-points) to 45 s (bands at 1,635 k-points) on 16 vCPUs (AMD EPYC), summing to 2.5 min.", "BoltzTraP2, band interpolation and Boltzmann transport, 4 runs (9 atoms, 5 bands): from 6 s (96 irreducible k-points) to 20 s (1,635 irreducible k-points) on 4 vCPUs (AMD EPYC), summing to 38 s.", "Together these used 45 vCPU-minutes."]}}